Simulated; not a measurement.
{"material": "amorphous Ti₆₄Ge₃₆ oxide", "family": "optical oxide films and glasses", "design": {"base": "Ge", "second": "Ti", "second_percent": 64, "third": null, "third_percent": 0, "fourth": null, "fourth_percent": 0}, "nominal_atomic_percent": {"Ge": 12.0, "O": 66.67, "Ti": 21.33}, "method": "One cell of this glass, which learned potentials quenched from the melt and DFT then relaxed. One cell's values scatter about the glass's. Springs kept the hot anions from pairing. So fast a quench leaves more disorder than a real glass has, and the composition may really crystallise or unmix. VASP then calculated the cells in r²SCAN+rVV10 at one k-point, without spin. A cell counts as relaxed if no force is over 0.15 eV/Å. A learned potential proposes how the ions follow a strain or a field, and directions in which it slides are pinned. That can leave one cell's modulus a fifth too high. The moduli are Voigt's averages, an upper bound. Neighbours are counted within 1.32 times the cation's usual distance to its three nearest anions, and their means are over the cations. The mean bond length averages each kind of bond's median. The formation energy is from the elements' crystals and molecules, whose runs had their own cutoff and k-meshes, with no correction. The electrons' responses are plain r²SCAN's. The spectrum is of independent electrons on a finer mesh, with the empty bands raised by HSE06's shift. Tauc's line is fitted where α is 30,000 to 200,000 per cm, and no gap is given where it ends well below the cells' lowest transitions. The index is at 633 nm, from ε∞ in a finite field, with that spectrum's dispersion.", "check_against_measurements": {"summary": "Against measurements on dense films and bulk glasses of oxides and oxynitrides, this method's mean error, and its root-mean-square error in a change, were: density 1% low and 5% (45 cases); Young's modulus 18% low and 21% (29 cases); index 1% high and 3% (34 cases); dielectric constant κ 3% low and 37% (76 cases); Tauc gap 13% low and 23% (31 cases, and 1 with no value). Over amorphous materials of all sorts, they were 1% high and 2% for 50 bond lengths, and 1% high and 13% for 53 coordination numbers. No formation energy or thermal conductivity was compared.", "properties": {"density": {"bar": "met", "least_change_taken_as_resolved": "12%"}, "Young's modulus": {"bar": "missed, with an error in a change of 21% (23% among films), against a bar of 11% and 64% for predicting no change", "least_change_taken_as_resolved": "26%"}, "refractive index": {"bar": "missed, with an error in a change of 4.1% among films, against a bar of 3.5% and 19% for predicting no change", "least_change_taken_as_resolved": "7%"}, "dielectric constant κ": {"bar": "missed, with an error in a change of 37% (45% among films), against a bar of 15% and 90% for predicting no change", "least_change_taken_as_resolved": "57%"}, "Tauc gap": {"bar": "missed, with an error in a change of 23%, against a bar of 9% and 39% for predicting no change", "least_change_taken_as_resolved": "26%"}, "mean bond length": {"bar": "missed, with an error in a change of 2.7% among films, against a bar of 2% and 22% for predicting no change", "least_change_taken_as_resolved": "4%"}, "mean coordination number": {"bar": "missed, with an error in a change of 13% (15% among films), against a bar of 10% and 69% for predicting no change", "least_change_taken_as_resolved": "17%"}}}, "atoms_in_the_cell": {"Ge": 12, "O": 68, "Ti": 22}, "density_g_per_cm3": 4.057, "youngs_modulus_gpa": 101.957, "mean_coordination": 5.029, "mean_bond_length_angstrom": 1.869, "formation_energy_ev_per_atom": -2.723, "static_dielectric_constant": 15.981, "refractive_index": 2.149, "tauc_gap_ev": 4.304, "bulk_modulus_gpa": 71.277, "shear_modulus_gpa": 40.408, "electronic_dielectric_constant": 4.398, "hse06_gap_between_levels_at_gamma_ev": 4.364, "failures": [], "structure_from_the_learned_potential": {"cubic_cell_side_angstrom": 10.723, "positions_angstrom": {"Ge": [[6.112, 9.902, 4.365], [8.497, 7.335, 10.668], [4.016, 5.527, 9.538], [5.842, 2.428, 4.952], [7.248, 4.88, 9.105], [1.951, 0.062, 4.254], [3.689, 6.253, 1.954], [8.108, 4.146, 3.188], [3.866, 5.156, 5.208], [9.547, 4.235, 0.644], [3.313, 0.005, 7.357], [1.387, 7.216, 6.281]], "O": [[0.772, 6.057, 3.745], [1.092, 3.438, 5.034], [9.467, 0.916, 8.376], [8.725, 1.613, 5.828], [5.111, 2.007, 9.894], [7.182, 7.077, 9.496], [4.363, 3.37, 4.637], [10.034, 7.133, 9.842], [4.169, 6.808, 8.277], [7.825, 7.207, 1.527], [2.97, 6.865, 5.588], [5.541, 4.596, 9.043], [8.624, 0.419, 2.593], [1.578, 8.105, 7.729], [6.759, 5.29, 3.108], [4.892, 8.838, 5.029], [5.702, 1.085, 1.675], [9.571, 5.018, 2.239], [2.251, 1.795, 0.066], [2.074, 9.287, 3.357], [4.868, 7.479, 2.371], [5.308, 5.997, 5.631], [10.647, 7.971, 1.491], [7.846, 5.566, 7.584], [2.451, 10.518, 8.897], [0.541, 5.687, 6.647], [6.832, 0.612, 8.105], [2.956, 4.441, 6.58], [8.0, 3.337, 1.449], [9.841, 3.783, 7.143], [8.406, 5.243, 10.436], [0.327, 0.72, 4.186], [4.272, 1.438, 7.384], [10.139, 2.828, 10.439], [0.478, 8.079, 5.086], [6.291, 2.961, 6.532], [4.141, 8.218, 10.609], [1.611, 8.762, 10.395], [2.275, 10.699, 5.97], [5.411, 0.751, 4.74], [2.105, 6.961, 1.744], [8.955, 4.896, 4.713], [0.963, 2.842, 8.373], [1.426, 3.625, 2.386], [9.22, 7.293, 6.503], [4.071, 9.148, 7.584], [4.021, 3.119, 1.695], [3.44, 5.195, 3.411], [2.959, 4.096, 9.488], [4.413, 5.527, 0.551], [0.514, 4.945, 0.152], [6.46, 7.998, 6.886], [6.117, 9.758, 10.517], [6.299, 9.359, 2.712], [9.606, 2.904, 3.442], [3.53, 10.508, 0.932], [2.874, 1.309, 3.447], [7.102, 2.637, 3.709], [8.679, 9.192, 0.156], [7.75, 3.163, 8.861], [8.308, 9.31, 8.304], [7.812, 7.592, 4.296], [0.322, 10.698, 0.971], [2.321, 6.509, 9.747], [7.68, 9.971, 5.205], [9.94, 9.064, 3.393], [9.864, 9.912, 6.226], [7.984, 1.049, 0.056]], "Ti": [[1.492, 3.335, 10.094], [0.895, 6.943, 0.086], [2.934, 8.256, 8.998], [4.759, 7.649, 6.403], [9.389, 1.279, 4.173], [3.031, 3.089, 3.139], [7.86, 7.615, 7.794], [1.24, 3.907, 6.751], [1.894, 10.565, 10.702], [9.57, 2.622, 8.627], [7.54, 10.38, 9.704], [0.278, 4.36, 3.554], [9.713, 9.726, 1.617], [7.419, 1.556, 1.667], [0.885, 7.846, 3.146], [5.819, 2.118, 8.145], [8.545, 0.129, 6.886], [9.274, 5.36, 6.381], [4.932, 9.187, 1.081], [9.216, 8.601, 5.05], [6.765, 7.111, 2.949], [4.244, 1.644, 0.642]]}}, "structure_relaxed_by_dft": {"cubic_cell_side_angstrom": 10.723, "positions_angstrom": {"Ge": [[6.096, 9.887, 4.384], [8.495, 7.323, 10.659], [3.99, 5.529, 9.528], [5.853, 2.427, 4.972], [7.227, 4.931, 9.137], [2.028, 0.043, 4.231], [3.671, 6.254, 1.944], [8.082, 4.16, 3.188], [3.863, 5.15, 5.21], [9.546, 4.238, 0.669], [3.362, 0.012, 7.355], [1.379, 7.213, 6.281]], "O": [[0.75, 6.063, 3.754], [0.999, 3.455, 5.087], [9.456, 0.935, 8.349], [8.705, 1.582, 5.76], [5.124, 1.985, 9.919], [7.16, 7.045, 9.48], [4.362, 3.364, 4.635], [10.031, 7.151, 9.799], [4.174, 6.818, 8.263], [7.782, 7.253, 1.511], [2.968, 6.848, 5.59], [5.52, 4.589, 9.032], [8.637, 0.42, 2.609], [1.591, 8.12, 7.721], [6.734, 5.308, 3.082], [4.863, 8.818, 5.019], [5.715, 1.095, 1.703], [9.559, 5.04, 2.265], [2.25, 1.779, 0.081], [2.095, 9.258, 3.332], [4.846, 7.49, 2.365], [5.319, 5.975, 5.64], [10.607, 7.949, 1.472], [7.863, 5.567, 7.597], [2.502, 10.496, 8.904], [0.531, 5.687, 6.691], [6.844, 0.663, 8.123], [2.942, 4.417, 6.575], [7.991, 3.351, 1.442], [9.807, 3.769, 7.162], [8.421, 5.273, 10.462], [0.409, 0.708, 4.169], [4.294, 1.465, 7.403], [10.143, 2.823, 10.473], [0.476, 8.087, 5.08], [6.313, 2.984, 6.544], [4.146, 8.218, 10.596], [1.613, 8.76, 10.394], [2.336, 10.693, 5.954], [5.421, 0.746, 4.774], [2.081, 6.962, 1.73], [8.909, 4.865, 4.73], [0.925, 2.841, 8.412], [1.441, 3.623, 2.424], [9.218, 7.288, 6.49], [4.117, 9.151, 7.59], [4.036, 3.148, 1.655], [3.436, 5.191, 3.404], [2.933, 4.091, 9.477], [4.408, 5.531, 0.543], [0.517, 4.958, 0.161], [6.473, 7.956, 6.86], [6.11, 9.789, 10.518], [6.301, 9.362, 2.725], [9.613, 2.897, 3.411], [3.543, 10.491, 0.926], [2.933, 1.298, 3.399], [7.075, 2.662, 3.697], [8.673, 9.187, 0.127], [7.738, 3.196, 8.91], [8.279, 9.316, 8.289], [7.834, 7.583, 4.263], [0.327, 10.676, 0.986], [2.332, 6.52, 9.735], [7.646, 9.902, 5.264], [9.953, 9.068, 3.384], [9.865, 9.918, 6.207], [7.999, 1.051, 0.067]], "Ti": [[1.482, 3.326, 10.12], [0.886, 6.95, 0.064], [2.944, 8.271, 8.983], [4.761, 7.629, 6.408], [9.47, 1.27, 4.143], [3.077, 3.092, 3.114], [7.875, 7.617, 7.78], [1.23, 3.905, 6.797], [1.902, 10.558, 10.704], [9.55, 2.636, 8.656], [7.532, 10.401, 9.699], [0.268, 4.353, 3.569], [9.699, 9.711, 1.601], [7.435, 1.565, 1.682], [0.867, 7.845, 3.137], [5.834, 2.174, 8.174], [8.542, 0.133, 6.862], [9.267, 5.343, 6.388], [4.938, 9.168, 1.079], [9.21, 8.593, 5.034], [6.741, 7.122, 2.94], [4.26, 1.626, 0.668]]}}, "run_times": ["melt and quench on the learned potential PET-MAD-S 1.6 (with VASP's single points, to correct its pressure), 6 runs (99 to 102 atoms): 3,478 to 10,028 s each on 4 vCPUs (AMD EPYC, Intel Xeon).", "r²SCAN+rVV10 relaxation in VASP, 6 runs (99 to 102 atoms): 699 to 3,529 s each on 16 vCPUs (AMD EPYC).", "r²SCAN response to a field in VASP, 4 runs (99 to 102 atoms): 1,085 to 2,221 s each on 16 vCPUs (AMD EPYC).", "r²SCAN+rVV10 force constants in VASP, 4 runs (99 to 102 atoms): 646 to 1,833 s each on 16 vCPUs (AMD EPYC, Intel Xeon).", "r²SCAN+rVV10 elastic constants in VASP, 6 runs (99 to 102 atoms): 1,377 to 3,507 s each on 16 vCPUs (AMD EPYC, Intel Xeon).", "HSE06 levels in VASP, 4 runs (99 to 102 atoms): 189 to 385 s each on 16 vCPUs (AMD EPYC).", "r²SCAN optical spectrum in VASP, 4 runs (99 to 102 atoms): 520 to 898 s each on 16 vCPUs (AMD EPYC, Intel Xeon)."]}